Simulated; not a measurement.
{"formula": "AgCuO2", "space_group": "C2/m", "property": "optical response and colour of a metal", "method": {"name": "r²SCAN", "program": "dft", "known_error": "In our tests on 21 metals, its reflectance near 633 nm missed the measured one by 4 percentage points in the median, but by 19 to 28 in copper, TiN and AuAl₂, and in an earlier test by 38 in VN."}, "notes": ["The spectrum is that of independent particles, without local fields or spin–orbit coupling. The free electrons' damping isn't calculated, but taken as 0.1 eV. The transitions between bands are smeared by 0.1 eV, and their lifetimes, which would smooth peaks and dips, are left out.", "A reflectance is a flat surface's at normal incidence, and the colour is that of its mirror reflection in daylight. They and ε are means over polarisations. The film is free-standing and has that mean ε, and the sunlight is AM1.5G. The sphere is far smaller than the wavelength, and a value for a range is a mean over photon energy. The dip is the lowest clear local minimum from 390 to 750 nm, and its place is only rough.", "The remaining notes are on the crystal's structure and ground state.", "A real form can lie above another if it is made at high pressure or temperature. DFT can also misrank two forms, as r²SCAN puts rutile above anatase, and hcp Co above bcc.", "r²SCAN binds monovalent Cu in oxides too weakly against divalent Cu and the metal, by about 0.1 eV for each Cu atom in our test against measurement. So it makes Cu₂O unstable against CuO and Cu, though the real one is stable."], "caution": "Some of these results are doubtful; see the notes after them.", "values": {"unscreened_plasma_energy_of_free_electrons_eV": null, "polarisation_of_plasmon_and_onset": "none, as they are those of the mean ε", "lowest_plasmon_eV": null, "interband_onset_eV": null, "reflectance_percent": {"450 nm": 33, "550 nm": 29, "633 nm": 36, "650 nm": 38}, "permittivity_at_633_nm": {"ε1": 1.7, "ε2": 8.1}, "dip_in_reflectance": {"wavelength_nm": 570, "reflectance_percent": 29}, "interband_ε2": {"0.5 eV": 13, "0.75 eV": 14, "1 eV": 18, "1.25 eV": 9.2, "1.5 eV": 12, "2 eV": 7.7, "3 eV": 7.1, "5 eV": 4.4}, "colour_CIELAB": {"L*": 62, "a*": 4, "b*": -3, "C*": 5}, "sunlight_absorbed_by_an_opaque_piece_percent": 62, "daylight_through_a_10_nm_film_percent": 48, "width_of_hyperbolic_range_eV": 0.0, "absorption_of_a_small_sphere_in_water_um2_per_um3": {"400 to 700 nm": 18, "700 to 1350 nm": 5.9}, "mean_interband_ε2_from_800_to_2500_nm": 13}, "structure": {"cell": {"a": 6.18, "b": 2.781, "c": 5.909, "beta": 108.84}, "sites": [["Ag", "2a", 0, 0, 0], ["Cu", "2d", 0, 0.5, 0.5], ["O", "4i", 0.1324, 0, 0.7047]], "relaxed_in": "r²SCAN", "starting_structure": "a measured one from the Crystallography Open Database"}, "ground_state": {"method": "r²SCAN", "program": "dft", "energy_above_hull_meV_per_atom": 28, "magnetic_order": "none"}, "notes_on_the_results": {"notes": ["In this method it is a semimetal, whose few free carriers depend on how the Fermi level is smeared. Their plasma energy comes out about 0.6 eV (0.8 along b, 0.6 at 43° from c and 0.4 at 24° from a), which is too rough to count as a value, and the plasmon gets none either.", "Up to 8 eV, the mean ε₂ of the transitions between bands has local peaks of 19 at 0.9 eV, 16 at 1.6 eV and 4.5 at 4.9 eV. It is already over 1 at 0.3 eV, the lowest energy that is looked at, so no onset is given.", "At 633 nm, by axis, ε is −2.2 + 14i along b, −0.09 + 3.0i nearly perpendicular to the bc plane and 7.5 + 7.1i at 3° from c. Depending on the polarisation, the reflectance runs from 24 to 51%, a contrast of 27 points.", "Between 0.5 and 5 eV, a small sphere of it in water absorbs with its most prominent peak at 3.40 eV, where its cross-section for each volume is 51 μm² per μm³ and ε is −1.9 + 3.8i for the polarisation that absorbs most. The sphere's plasmon needs ε₁ near −3.5 and a small ε₂.", "From 2.67 eV to 3.82 eV, ε₁ is negative for one polarisation and positive for another, and that is the widest of several such stretches. But to count as hyperbolic it has to be larger in size than ε₂ in both, and no such range is 0.05 eV wide. Within that stretch it comes nearest at 3.32 eV, where ε is −2.5 + 4.5i along b and 3.7 + 2.1i at 6° from a.", "r²SCAN puts the filled d bands of Ag and Cu too high, so any transitions from them begin too low, in a true metal by some tenths of an eV. Correlation, which makes the electrons of a narrow d band heavier, is left out, so the real plasma energies are probably lower.", "The remaining notes are on the crystal's structure and ground state.", "The crystal lies 28 meV per atom above another structure of this formula, in space group P6_3/mmc.", "The ground state's bands, in r²SCAN, touch or overlap only slightly, and that functional can close a real gap."]}, "run_times": {"this_property": ["r²SCAN single point with independent-particle optics (4 atoms, 1,296 k-points, 17 empty bands): 9.0 min on 4 vCPUs (AMD EPYC)."]}}